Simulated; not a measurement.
{"formula": "RaPb2O2Te", "space_group": "P2_1/m", "property": "orbital make-up of the electronic states", "method": {"name": "r²SCAN+rVV10, with Löwdin's projections of the states", "program": "our DFT code", "known_error": "In our tests on 61 crystals, our DFT code and VASP agreed within 0.05 eV on a centre and 1 point on a share nine times in ten, but another choice of orbitals often changes a share by 10 to 60% of itself, and typically moves a centre by 0.1 eV, or by 0.3 for an early metal's d and 0.7 for a metal's p."}, "notes": ["Our DFT code projects the states on free atoms' orbitals, made orthogonal by Löwdin's method, and our own script averages over energy, so counts and shares are approximate.", "A shell's centre is the mean energy of the middle 80% of its filled states, over all its element's atoms, and its marks are the means around their 10% and 90% points. Its count includes its share of the bonds, so a formally empty shell has one too.", "What a shell has below the lowest energy that is counted, as in the 2s bands of N, O and F, is left out, so its count can be short.", "Energies are from the valence-band top, and states are counted down to −12 eV, or −17 for Pb 6s and Te 5s. A shell may have gaps between its marks, so its centre is a mean and needn't be a level. Weight in a distant band can pull a mark far out, and the centre too.", "The shares of the highest filled and the lowest empty state are means over any states that are degenerate with them. Those within 0.3 eV can differ, since a flatter band nearby can outweigh that state.", "The rest of the states lies in shells that aren't named, such as most elements' outer s, or in no orbital, as between the atoms. Most metals' empty p shells aren't projected on, so their neighbours' counts and shares take in part of that weight.", "The empty d shell of Ra is projected on for the shares, and not for the counts.", "The d shell of Ra is wide enough to take in part of the neighbours' states, so its weight in the filled states can be too high.", "These states are calculated without spin–orbit coupling, which would split Pb 6p and Te 5p.", "The remaining notes are on the crystal's structure and ground state.", "Nearly all the compounds of Ra from which the hull is built are copies of like elements' compounds, so a missing competing phase is likelier than usual.", "Without spin–orbit coupling, the gap in r²SCAN+rVV10 of a compound of Pb, Bi or Po can be far wider than the real one, as it is in PbTe and Bi₂Te₃.", "With spin–orbit coupling a gap in r²SCAN+rVV10 is usually too narrow, so it needn't be nearer the real one than the gap without."], "structure": {"cell": {"a": 7.271, "b": 6.204, "c": 7.47, "beta": 103.5}, "sites": [["Ra", "2e", 0.1795, 0.25, 0.4331], ["Pb", "2e", 0.0955, 0.25, 0.9104], ["Pb", "2e", 0.6457, 0.25, 0.193], ["O", "4f", 0.1289, 0.5033, 0.7155], ["Te", "2e", 0.6581, 0.25, 0.7771]], "relaxed_in": "r²SCAN+rVV10", "starting_structure": "a guess, made by putting other elements into another crystal's structure, with its cell estimated from like compounds, by learned potentials and a fit to DFT's volumes"}, "values": {"filled_shells": {"Pb 6s": {"electrons_per_atom": 1.8, "centre_eV": -6.75, "lower_mark_eV": -8.8, "upper_mark_eV": -1.3}, "Pb 6p": {"electrons_per_atom": 1.5, "centre_eV": -2.74, "lower_mark_eV": -7.0, "upper_mark_eV": -0.9}, "O 2p": {"electrons_per_atom": 5.1, "centre_eV": -2.54, "lower_mark_eV": -5.4, "upper_mark_eV": -1.3}, "Te 5s": {"electrons_per_atom": 1.8, "centre_eV": -9.97, "lower_mark_eV": -10.7, "upper_mark_eV": -7.5}, "Te 5p": {"electrons_per_atom": 4.7, "centre_eV": -1.23, "lower_mark_eV": -3.5, "upper_mark_eV": -0.3}}, "shares_within_0.3_eV_of_the_valence_band_top_percent": {"Te 5p": 62, "O 2p": 14, "Pb 6s": 12, "Pb 6p": 7, "Ra 6d": 3, "the rest": 3}, "shares_within_0.3_eV_of_the_conduction_band_bottom_percent": {"Pb 6p": 61, "Ra 6d": 9, "Te 5p": 9, "O 2p": 5, "Te 5s": 3, "Pb 6s": 2, "the rest": 11}, "shares_of_the_highest_filled_state_percent": {"Te 5p": 60, "O 2p": 16, "Pb 6s": 15, "Pb 6p": 3, "Ra 6d": 2, "the rest": 3}, "shares_of_the_lowest_empty_state_percent": {"Pb 6p": 65, "Te 5p": 7, "Ra 6d": 4, "Te 5s": 3, "O 2p": 3, "Pb 6s": 1, "the rest": 19}}, "ground_state": {"method": "r²SCAN+rVV10", "program": "our DFT code", "energy_above_hull_meV_per_atom": 0, "magnetic_order": "none"}, "run_times": {"this_property": ["Our DFT code, r²SCAN+rVV10 single point with density of states, 2 runs (12 atoms, 4×4×4 k-mesh, 576-point k-mesh for the density of states): 59 to 87 s each on 16 vCPUs.", "Of these, the runs added for the analysis of the shells (methods run: r²SCAN+rVV10) used 16 vCPU-minutes.", "Of these, the runs added for the analysis of the band edges (methods run: r²SCAN+rVV10) used 23 vCPU-minutes.", "A calculation may also rest on runs that weren't added for it."]}}